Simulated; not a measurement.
{"formula": "Rh2NbSi", "space_group": "P4/mmm", "property": "optical response and colour of a metal", "method": {"name": "r²SCAN", "program": "dft", "known_error": "In our tests on 21 metals, its reflectance near 633 nm missed the measured one by 4 percentage points in the median, but by 19 to 28 in copper, TiN and AuAl₂, and in an earlier test by 38 in VN."}, "notes": ["The spectrum is that of independent particles, without local fields or spin–orbit coupling. The free electrons' damping isn't calculated, but taken as 0.1 eV. The transitions between bands are smeared by 0.1 eV, and their lifetimes, which would smooth peaks and dips, are left out.", "A reflectance is a flat surface's at normal incidence, and the colour is that of its mirror reflection in daylight. They and ε are means over polarisations. The film is free-standing and has that mean ε, and the sunlight is AM1.5G. The sphere is far smaller than the wavelength, and a value for a range is a mean over photon energy. The dip is the lowest clear local minimum from 390 to 750 nm, and its place is only rough.", "The lowest plasmon is taken as the first energy at which ε₁ rises through zero with an ε₂ under 2, or under 5 if that zero is sharp. The strongest peak of energy loss can lie far higher. Over 8 eV ε₁ often grazes zero, so the plasmon can be many eV wide, and another zero could have counted. Its energy hasn't been tested against measurement."], "values": {"unscreened_plasma_energy_of_free_electrons_eV": 5.22, "least_unscreened_plasma_energy_over_polarisations_eV": 4.76, "polarisation_of_plasmon_and_onset": "across c", "lowest_plasmon_eV": 21.43, "interband_onset_eV": null, "reflectance_percent": {"450 nm": 49, "550 nm": 50, "633 nm": 55, "650 nm": 56}, "permittivity_at_633_nm": {"ε1": 1.1, "ε2": 23}, "dip_in_reflectance": {"wavelength_nm": 480, "reflectance_percent": 48}, "interband_ε2": {"0.5 eV": 19, "0.75 eV": 20, "1 eV": 22, "1.25 eV": 26, "1.5 eV": 30, "2 eV": 22, "3 eV": 21, "5 eV": 12}, "colour_CIELAB": {"L*": 77, "a*": 3, "b*": 2, "C*": 4}, "sunlight_absorbed_by_an_opaque_piece_percent": 44, "daylight_through_a_10_nm_film_percent": 23, "width_of_hyperbolic_range_eV": 0.0, "absorption_of_a_small_sphere_in_water_um2_per_um3": {"400 to 700 nm": 11, "700 to 1350 nm": 4.5}, "mean_interband_ε2_from_800_to_2500_nm": 24}, "structure": {"cell": {"a": 2.826, "c": 7.027}, "sites": [["Rh", "2g", 0, 0, 0.2948], ["Nb", "1c", 0.5, 0.5, 0], ["Si", "1d", 0.5, 0.5, 0.5]], "relaxed_in": "r²SCAN", "starting_structure": "a calculated one from the Alexandria database"}, "ground_state": {"method": "r²SCAN", "program": "dft", "energy_above_hull_meV_per_atom": 90, "magnetic_order": "none"}, "notes_on_the_results": {"notes": ["The free electrons' plasma energy is 5.22 eV (5.4 across c and 4.8 along c). The plasmon is given for light polarised across c, where the crystal conducts best. That polarisation's ε₁ first rises through zero at 0.93 eV, but with an ε₂ of 26 that is too damped to count as a plasmon. The lowest zero that is sharp, or has little loss, is the plasmon at 21.43 eV.", "Up to 8 eV, the mean ε₂ of the transitions between bands has a local peak of 30 at 1.5 eV. For light polarised across c, the ε₂ of the transitions between bands is already over 1 at 0.3 eV, the lowest energy that is looked at, so no onset is given. A clear window, in which it stays under 1 just above the plasmon, is looked for only where the plasmon lies under 5 eV.", "The absorption of a small sphere of it in water has no strong, clear peak between 0.5 and 5 eV, but rises to 45 μm² per μm³ by 5 eV. The sphere's plasmon needs ε₁ near −3.5 and a small ε₂.", "From 6.37 eV to 7.24 eV, ε₁ is negative for one polarisation and positive for another, and that is the widest of several such stretches. But to count as hyperbolic it has to be larger in size than ε₂ in both, and no such range is 0.05 eV wide. Within that stretch it comes nearest at 6.77 eV, where ε is −1.7 + 4.5i across c and 2.4 + 6.3i along c."]}, "run_times": {"this_property": ["r²SCAN single point with independent-particle optics (4 atoms, 1,014 k-points, 507-point k-mesh for the optics, 61 bands, k·p interpolation between the k-points): 36 s on 4 vCPUs (AMD EPYC)."]}}